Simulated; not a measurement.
{"formula": "Y3Co4Ge4", "space_group": "I-43m", "property": "plasma frequency and Fermi velocity", "method": {"name": "r²SCAN", "program": "The DFT code and BoltzTraP2 26.3.1", "known_error": "In our tests on 28 metals, its plasma frequencies missed the measured ones by 13% in the median and were mostly too high, most of all in the magnets Fe and FeSn, at 1.7 and 2.6 times the measured."}, "notes": ["BoltzTraP2 interpolated the bands from 70 irreducible k-points. The sums over the Fermi surface are at 300 K, without spin–orbit coupling. The plasma frequency is Drude's, unscreened. All electrons are taken to have one mean free path λ, which isn't calculated. Correlations that make electrons heavier are left out.", "These are the figures of the magnetic order that is given, and can change much with that order.", "The remaining notes are on the crystal's structure and ground state.", "r²SCAN puts the magnetic metals Cr, Fe and Co too low in energy beside many of their compounds, so one that has been made can seem unstable, most of all where that element is among its competing phases.", "r²SCAN can give a metal moments that are too large, or that the real one lacks, and can choose the wrong order."], "structure": {"cell": {"a": 7.231}, "sites": [["Y", "6b", 0, 0.5, 0.5], ["Co", "8c", 0.1292, 0.1292, 0.1292], ["Ge", "8c", 0.3098, 0.3098, 0.3098]], "relaxed_in": "r²SCAN", "starting_structure": "a calculated one from the Alexandria database"}, "values": {"plasma_frequency_eV": 2.07, "rms_fermi_velocity_1e5_m_per_s": 2.72, "resistivity_times_mean_free_path_1e-16_ohm_m2": 33.3}, "ground_state": {"method": "r²SCAN", "program": "dft", "energy_above_hull_meV_per_atom": 52, "magnetic_order": "antiferromagnetic"}, "notes_on_the_results": {"notes": ["On their own k-mesh, these sums have 0.38 states per eV and atom at the Fermi level."]}, "run_times": {"this_property": ["r²SCAN single point with band energies, 5 runs (22 atoms, 256 k-points, spin-polarised): from 24 s (bands at 35 k-points) to 6.1 min (bands at 320 k-points) on 16 vCPUs, summing to 12 min.", "BoltzTraP2, band interpolation and Boltzmann transport, 3 runs (22 atoms, 10 bands): from 3 s (19 irreducible k-points) to 4 s (70 irreducible k-points) on 4 vCPUs (AMD EPYC), summing to 10 s.", "Together these used 3.1 vCPU-hours."]}}